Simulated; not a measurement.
{"material": "amorphous SiO₂/largely crystalline HfO₂ with an oxide layer of 75% Nb and 25% Te", "family": "dipole layers between amorphous silica and largely crystalline hafnia", "design": {"dopant": "Te", "codopant": "Nb", "share": 75}, "added_cations_1e14_per_cm2": {"Nb": 5.44, "Te": 1.81}, "method": "Learned potentials made this structure. NEP89 quenched the two films, and PET-MAD relaxed them, and then, with every mass set to 25 u, melted the middle of the stack at 5000 K, held it at 3200 K for 4.5 ps, cooled it to 1400 K in 9 ps and then to 100 K, and relaxed it. r²SCAN at 500 eV (PAW, Γ point, dipole correction) then relaxed it for up to 12 steps, towards 0.12 eV/Å. Atoms tagged 0 stayed where the potentials put them, and those tagged 2 moved as one body. The undoped stacks' and crystalline oxides' values were calculated beforehand in the DFT code, with the same PAW files. A threshold shift is the vacuum step of a blank, which is the same stack with a layer of HfO₂, less this stack's.", "check_against_measurements": "This method missed its check: for six elements, differences between mean shifts were 0.32 V off, where 0.25 was allowed and predicting no change gives 0.44. That supports a large change's direction, and not its size. The other quantities are unchecked. No measured shift was compared for Nb. No measured shift was compared for Te.", "limits": "There is no silicon channel, gate metal or fixed charge, and the layer was put at the interface by hand. The potentials have no explicit long-range electrostatics. PET-MAD's energies favour large dipoles more than r²SCAN's do, so it probably exaggerates differences between layers. The slab's free faces can set its gap. The melt's height is fixed by an assumed volume for each oxide, which the added thickness mostly repeats.", "note": "This is one small glass. Its step scatters from glass to glass by 0.6 to 1.2 V, depending on the layer, so only the mean of many is a prediction. A state's shares are as the DFT code divides it among the atoms, and another division would give other shares.", "zero_of_the_shifts": "The blank only adds HfO₂ to HfO₂, which should shift nothing, yet its vacuum step lies 0.26 ± 0.05 V from that of the stack with no layer, for an unknown cause. So the zero of these shifts is unsure by about that much, and those from the blank were mostly more negative than the measured ones.", "threshold_shift_of_all_cells_V": {"mean": -0.487, "standard_error": 0.064, "cells": 126, "mean_from_the_stack_with_no_layer": -0.21}, "left_out_of_the_mean_because": "the gap was under 0.2 eV", "r2SCAN": {"vacuum_step_hafnia_less_silica_eV": -0.122, "slab_gap_eV": 0.005, "highest_filled_state_shares": {"O": 0.66, "Si": 0.01, "Hf": 0.02, "Te": 0.31, "Nb": 0.0}, "lowest_empty_state_shares": {"O": 0.66, "Si": 0.01, "Hf": 0.02, "Te": 0.3, "Nb": 0.01}, "threshold_shift_V": -1.154, "largest_force_left_eV_per_angstrom": 0.33, "dopants": {"Nb": {"effective_coordination_number": 4.16, "oxygen_bond_angstrom": 1.889, "share_of_its_oxygens_on_Si": 0.17, "share_of_its_oxygens_on_Hf": 0.54}, "Te": {"effective_coordination_number": 2.48, "oxygen_bond_angstrom": 1.914, "share_of_its_oxygens_on_Si": 0.6, "share_of_its_oxygens_on_Hf": 0.4}}, "Si_O_Si_bridges": 44, "oxygens_on_one_Si": 8, "O_O_bonds": 0}, "structure_from_the_learned_potentials": {"cell_angstrom": [10.5, 10.5, 30.0], "elements": "O O O O O O Si O Si Si Si O O O O O Si Si Si O O O O O O Si Si Si O O O Si O O O O Si O O O O Si O O O O Si Si O O Si Si O O Si O O O O O Si Si Si Si O O O Si O O O Si O O Hf O O Hf Hf Hf O O O Hf O O O O Hf O O O Hf O O Hf O O O O Hf O Hf O O Hf O O O O O O Hf Hf Hf O Hf Hf O O O Hf Hf O Hf O O O Hf O Hf O O O O O O O O Hf Hf O O Hf O Te O Nb O O O O Nb Nb O O O O O O O O O O O O Nb Te Nb O Nb", "tags": "010001100100101110101101100111011110100001101111011100001100000110101010222211121121122122122121222111221222211122111111122211121211212121222211111111111111111111111111111", "positions_angstrom": [[2.609, 7.785, 8.302], [7.241, 4.877, 11.819], [5.663, 5.964, 8.519], [4.306, 8.141, 6.354], [8.296, 1.01, 6.19], [8.678, 4.629, 14.016], [9.413, 2.327, 11.226], [8.242, 5.737, 7.514], [5.286, 4.387, 8.453], [0.515, 6.544, 11.983], [10.488, 8.053, 6.468], [6.395, 3.799, 7.443], [3.245, 3.34, 11.619], [2.153, 3.563, 5.734], [5.628, 3.848, 9.949], [1.191, 9.659, 9.608], [2.509, 4.733, 11.274], [8.825, 5.439, 6.028], [1.229, 8.082, 9.185], [3.838, 4.085, 7.791], [4.626, 1.332, 10.053], [3.398, 6.089, 11.519], [0.274, 1.742, 6.024], [7.838, 2.51, 10.848], [5.282, 10.471, 13.716], [6.728, 1.001, 6.521], [0.624, 3.317, 6.268], [3.763, 10.135, 13.214], [7.739, 7.131, 9.776], [9.956, 0.851, 10.791], [6.477, 1.127, 8.148], [5.627, 0.322, 9.27], [1.111, 5.018, 12.062], [6.645, 10.062, 10.323], [5.615, 2.591, 12.162], [6.797, 8.0, 7.538], [0.981, 3.344, 9.319], [1.538, 8.068, 5.95], [9.853, 0.628, 8.218], [2.889, 5.972, 6.278], [6.051, 10.086, 6.097], [3.187, 7.212, 12.736], [1.469, 1.779, 9.36], [4.785, 4.361, 5.374], [3.41, 0.875, 12.239], [2.061, 4.472, 9.738], [4.204, 2.043, 11.48], [0.381, 0.552, 9.489], [9.567, 6.902, 5.73], [10.188, 3.417, 10.292], [8.113, 5.691, 12.98], [9.051, 3.063, 14.208], [9.976, 4.324, 5.698], [4.895, 9.647, 8.418], [7.15, 6.618, 8.331], [6.222, 2.207, 5.537], [4.098, 6.668, 13.938], [0.841, 7.189, 10.492], [7.487, 4.775, 5.265], [0.604, 3.731, 7.822], [3.409, 4.463, 6.257], [5.507, 8.925, 7.1], [6.265, 3.812, 5.823], [6.622, 3.506, 11.213], [3.752, 8.717, 12.378], [0.049, 7.833, 8.12], [9.701, 2.549, 12.784], [2.859, 7.511, 6.718], [9.421, 6.515, 12.35], [9.984, 9.557, 6.119], [5.295, 0.286, 18.873], [9.77, 0.587, 6.611], [8.866, 3.593, 22.721], [1.873, 8.844, 22.728], [7.117, 10.257, 23.207], [3.617, 1.198, 24.735], [7.332, 3.786, 16.558], [1.82, 8.872, 20.515], [1.976, 3.748, 20.579], [5.368, 2.344, 24.309], [4.636, 8.402, 18.521], [1.867, 7.354, 19.101], [3.622, 8.889, 24.686], [10.364, 0.686, 19.379], [5.329, 8.237, 15.733], [1.87, 6.122, 22.919], [7.119, 6.448, 24.731], [2.928, 2.147, 20.137], [7.118, 5.007, 23.205], [1.869, 3.594, 22.724], [7.258, 4.837, 21.133], [5.371, 3.591, 22.722], [3.618, 10.256, 23.21], [1.616, 4.753, 18.78], [8.868, 8.842, 22.725], [5.466, 5.807, 20.552], [0.12, 6.448, 24.733], [5.367, 0.87, 22.921], [7.119, 1.199, 24.731], [5.951, 5.418, 18.677], [3.803, 3.83, 16.372], [10.111, 3.029, 15.387], [8.867, 2.345, 24.306], [3.62, 3.639, 24.68], [2.2, 8.135, 16.15], [1.871, 7.593, 24.311], [1.869, 0.871, 22.92], [0.118, 1.199, 24.733], [3.62, 6.446, 24.731], [10.236, 1.65, 17.694], [1.894, 4.739, 16.205], [4.128, 7.329, 20.777], [0.118, 10.258, 23.209], [3.619, 5.007, 23.205], [0.104, 6.2, 19.428], [6.722, 7.517, 20.688], [5.214, 8.95, 20.479], [3.464, 1.369, 18.476], [7.192, 8.967, 17.689], [9.561, 8.902, 15.948], [3.674, 4.799, 21.083], [5.369, 7.594, 24.307], [1.869, 2.344, 24.309], [0.118, 8.89, 24.684], [2.228, 6.472, 17.263], [0.043, 6.766, 17.366], [7.665, 2.179, 14.288], [8.868, 0.868, 22.918], [0.473, 3.377, 17.153], [5.367, 8.842, 22.722], [8.598, 8.411, 20.563], [7.054, 10.047, 20.89], [5.369, 6.119, 22.916], [0.06, 4.879, 21.053], [7.116, 8.89, 24.681], [0.252, 10.111, 21.125], [7.119, 3.641, 24.683], [2.261, 2.361, 17.096], [0.116, 3.641, 24.68], [0.118, 5.009, 23.206], [8.869, 7.594, 24.31], [8.869, 6.121, 22.919], [8.674, 6.836, 19.185], [8.928, 3.491, 20.515], [5.4, 4.6, 15.112], [6.637, 8.222, 11.002], [7.006, 6.629, 13.721], [8.916, 7.958, 17.26], [3.521, 9.938, 21.072], [9.504, 4.435, 18.535], [7.423, 3.172, 19.075], [1.562, 7.347, 12.969], [7.576, 4.898, 17.856], [5.601, 6.388, 15.115], [0.299, 2.522, 20.273], [9.372, 9.34, 18.876], [3.602, 10.414, 16.822], [5.738, 2.143, 20.822], [4.352, 2.355, 14.991], [4.115, 5.936, 16.712], [1.747, 10.328, 18.933], [7.606, 6.537, 16.585], [6.201, 0.627, 16.287], [0.019, 7.625, 20.853], [4.62, 2.892, 17.876], [2.577, 10.082, 14.308], [6.729, 1.445, 19.657], [1.903, 9.961, 16.11], [5.481, 9.345, 17.213], [8.6, 1.458, 20.31], [5.936, 1.486, 14.747]]}, "structure_after_r2SCAN": {"cell_angstrom": [10.5, 10.5, 30.0], "elements": "O O O O O O Si O Si Si Si O O O O O Si Si Si O O O O O O Si Si Si O O O Si O O O O Si O O O O Si O O O O Si Si O O Si Si O O Si O O O O O Si Si Si Si O O O Si O O O Si O O Hf O O Hf Hf Hf O O O Hf O O O O Hf O O O Hf O O Hf O O O O Hf O Hf O O Hf O O O O O O Hf Hf Hf O Hf Hf O O O Hf Hf O Hf O O O Hf O Hf O O O O O O O O Hf Hf O O Hf O Te O Nb O O O O Nb Nb O O O O O O O O O O O O Nb Te Nb O Nb", "tags": "010001100100101110101101100111011110100001101111011100001100000110101010222211121121122122122121222111221222211122111111122211121211212121222211111111111111111111111111111", "positions_angstrom": [[2.609, 7.785, 8.302], [7.412, 4.733, 11.748], [5.663, 5.964, 8.519], [4.306, 8.141, 6.354], [8.296, 1.01, 6.19], [8.87, 4.485, 13.978], [9.516, 2.259, 11.23], [8.242, 5.737, 7.514], [5.286, 4.387, 8.453], [0.583, 6.453, 11.92], [10.488, 8.053, 6.468], [6.395, 3.799, 7.443], [3.291, 3.202, 11.684], [2.153, 3.563, 5.734], [5.703, 3.797, 9.921], [1.203, 9.611, 9.604], [2.575, 4.592, 11.282], [8.825, 5.439, 6.028], [1.238, 8.046, 9.175], [3.838, 4.085, 7.791], [4.654, 1.259, 10.092], [3.473, 5.951, 11.449], [0.274, 1.742, 6.024], [7.93, 2.37, 10.863], [5.737, 10.06, 13.382], [6.728, 1.001, 6.521], [0.624, 3.317, 6.268], [4.12, 9.876, 13.111], [7.731, 7.138, 9.781], [10.03, 0.777, 10.792], [6.477, 1.127, 8.148], [5.651, 0.297, 9.266], [1.182, 4.934, 12.049], [6.711, 10.011, 10.259], [5.732, 2.505, 12.133], [6.797, 8.0, 7.538], [1.02, 3.277, 9.292], [1.538, 8.068, 5.95], [9.853, 0.628, 8.218], [2.889, 5.972, 6.278], [6.051, 10.086, 6.097], [3.234, 7.141, 12.576], [1.504, 1.714, 9.292], [4.785, 4.361, 5.374], [3.643, 0.746, 12.389], [2.147, 4.333, 9.748], [4.302, 1.944, 11.553], [0.41, 0.505, 9.463], [9.567, 6.902, 5.73], [10.227, 3.353, 10.253], [8.25, 5.511, 12.94], [9.37, 2.958, 14.22], [9.976, 4.324, 5.698], [4.895, 9.647, 8.418], [7.15, 6.618, 8.331], [6.222, 2.207, 5.537], [4.054, 6.642, 13.864], [0.874, 7.083, 10.424], [7.487, 4.775, 5.265], [0.604, 3.731, 7.822], [3.409, 4.463, 6.257], [5.507, 8.925, 7.1], [6.265, 3.812, 5.823], [6.716, 3.399, 11.163], [3.887, 8.57, 12.12], [0.049, 7.833, 8.12], [9.962, 2.503, 12.747], [2.859, 7.511, 6.718], [9.496, 6.41, 12.284], [9.984, 9.557, 6.119], [6.088, -0.022, 18.789], [9.77, 0.587, 6.611], [9.643, 3.251, 22.706], [2.65, 8.502, 22.713], [7.893, 9.916, 23.191], [4.393, 0.856, 24.72], [7.653, 3.682, 16.422], [2.593, 8.559, 20.534], [2.762, 3.384, 20.554], [6.145, 2.003, 24.294], [5.449, 8.029, 18.57], [2.714, 6.98, 19.212], [4.399, 8.548, 24.671], [11.152, 0.386, 19.35], [6.014, 7.757, 15.734], [2.646, 5.78, 22.903], [7.896, 6.107, 24.715], [3.708, 1.808, 20.046], [7.895, 4.666, 23.19], [2.646, 3.253, 22.709], [8.012, 4.489, 21.092], [6.148, 3.249, 22.707], [4.394, 9.915, 23.195], [2.381, 4.427, 18.787], [9.645, 8.5, 22.709], [6.262, 5.494, 20.54], [0.897, 6.107, 24.718], [6.144, 0.529, 22.906], [7.896, 0.858, 24.716], [6.694, 5.228, 18.649], [4.392, 3.398, 16.214], [10.451, 2.948, 15.4], [9.644, 2.004, 24.291], [4.396, 3.298, 24.665], [3.018, 7.767, 16.312], [2.647, 7.252, 24.295], [2.646, 0.53, 22.905], [0.895, 0.858, 24.718], [4.397, 6.105, 24.716], [10.917, 1.289, 17.618], [2.519, 4.378, 16.194], [4.874, 7.016, 20.85], [0.895, 9.917, 23.194], [4.396, 4.666, 23.19], [0.875, 5.875, 19.514], [7.481, 7.213, 20.706], [5.998, 8.661, 20.474], [4.222, 1.045, 18.361], [7.976, 8.592, 17.55], [10.575, 8.605, 16.045], [4.472, 4.464, 21.046], [6.146, 7.252, 24.291], [2.645, 2.003, 24.293], [0.894, 8.548, 24.669], [2.926, 6.064, 17.358], [0.907, 6.475, 17.491], [8.058, 1.95, 14.26], [9.645, 0.527, 22.903], [1.074, 3.049, 17.098], [6.144, 8.501, 22.707], [9.379, 8.106, 20.598], [7.816, 9.75, 20.865], [6.146, 5.778, 22.901], [0.821, 4.52, 21.055], [7.893, 8.549, 24.666], [1.026, 9.818, 21.101], [7.895, 3.3, 24.668], [2.916, 1.995, 17.017], [0.892, 3.3, 24.665], [0.895, 4.668, 23.191], [9.646, 7.252, 24.294], [9.646, 5.779, 22.904], [9.489, 6.561, 19.264], [9.678, 3.174, 20.465], [5.524, 4.282, 14.564], [7.051, 8.342, 11.15], [7.132, 6.466, 13.614], [9.79, 7.7, 17.336], [4.305, 9.624, 21.052], [10.222, 4.104, 18.482], [8.15, 2.828, 18.983], [1.629, 7.307, 12.85], [8.246, 4.61, 17.761], [5.558, 6.075, 14.823], [1.068, 2.218, 20.18], [10.087, 9.078, 18.923], [4.35, 10.025, 16.814], [6.51, 1.809, 20.798], [4.943, 1.822, 14.962], [4.783, 5.513, 16.582], [2.489, 9.97, 18.878], [8.803, 6.158, 16.708], [6.88, 0.084, 16.062], [0.821, 7.333, 20.887], [5.301, 2.582, 17.726], [3.171, 9.623, 14.375], [7.504, 1.1, 19.636], [2.59, 9.559, 16.226], [6.226, 8.913, 17.165], [9.375, 1.163, 20.295], [6.473, 0.965, 14.573]]}, "run_times": ["melt and quench of 2 cells with the learned potential PET-MAD, 64 runs (171 atoms): 3,088 to 7,959 s each on 4 vCPUs (AMD EPYC, Intel Xeon).", "r²SCAN relaxation, 128 runs (171 atoms): 127 to 1,144 s each on 16 vCPUs (AMD EPYC, Intel Xeon).", "HSE06 single point, 4 runs (171 atoms): 452 to 833 s each on 16 vCPUs (AMD EPYC, Intel Xeon)."]}